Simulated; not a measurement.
{"formula": "Ge3N4", "space_group": "P31c", "property": "pair of antisites", "of": {"defect": "Ge and N on each other's sites", "ends_as": "another defect, in which an exchanged atom lies far from the site that it was given", "charge": 0}, "method": {"name": "r²SCAN supercell, relaxed in a fixed cell", "program": "dft", "known_error": "It wasn't checked against measurement; in seven tests a larger cell changed it by up to 0.34 eV, and may change it by more where the two atoms aren't neighbours or leave their sites."}, "notes": ["Two nearby atoms of unlike elements, from among Ge and N, were exchanged in a supercell of 84 atoms that repeats every 10.1 Å, and all atoms were relaxed in the fixed cell.", "Only the neutral defect was calculated, though in a crystal with a gap a charged one may cost less.", "An element's sites are numbered in the order in which the structure lists them.", "The remaining notes are on the crystal's structure and ground state.", "The gap in r²SCAN is typically 20 to 30% too narrow, by our tests."], "caution": "Some of these results are doubtful; see the notes after them.", "structure": {"cell": {"a": 8.215, "c": 5.94}, "sites": [["Ge", "6c", 0.0823, 0.5115, 0], ["Ge", "6c", 0.0859, 0.8326, 0.2963], ["N", "2a", 0, 0, 0.2972], ["N", "2b", "1/3", "2/3", 0.9391], ["N", "6c", 0.0032, 0.6835, 0.0428], ["N", "6c", 0.0447, 0.3884, 0.2722]], "relaxed_in": "r²SCAN", "starting_structure": "a calculated one from the Materials Project"}, "values": {"energy_to_exchange_two_nearby_atoms_eV": 6.84}, "ground_state": {"method": "r²SCAN", "program": "dft", "energy_above_hull_meV_per_atom": 0, "magnetic_order": "none"}, "notes_on_the_results": {"notes": ["The cheapest pair that stays exchanged is Ge2–N1 (1.83 Å), whose exchange takes 6.84 eV.", "The exchanged N ends 1.0 Å and the exchanged Ge ends 0.9 Å from the site that it was given, so the energy is that of what the swap turns into, and not of a plain pair of antisites. The distances that shorten by 0.4 Å or more, to under 3.6 Å, are 1 Ge–N from 3.02 to 1.99 Å, 1 Ge–Ge from 3.49 to 2.88 Å, 1 Ge–N from 2.97 to 2.45 Å, 2 Ge–N from 3.24 to 2.69 Å, 1 Ge–Ge from 4.29 to 3.46 Å, 1 Ge–N from 3.81 to 2.99 Å and 4 more, which may include new bonds. Besides, 1 N and 1 Ge move by 0.9 to 1.0 Å.", "The crystal's gap in r²SCAN is 2.77 eV, and the swap leaves 2.0 electrons in it, about 0.5 eV above the valence band. Further filled levels lie up to about 0.2 eV above the valence band.", "A learned potential (PET-OMat) gave DFT its first guesses, and found no other low minimum by pushing the atoms around this pair, leaving aside any in which it goes back. Also relaxed: Ge1–N4 (1.85 Å), 0.01 eV higher; Ge1–N2 (1.84 Å), 0.79 eV higher; Ge2–N4 (1.84 Å), 2.40 eV higher; Ge2–N4 (3.41 Å), 3.58 eV higher; Ge2–N4 (3.59 Å), 4.23 eV higher; Ge1–N3 (3.28 Å), 4.92 eV higher. Ge1–N3 (1.84 Å) doesn't count, since on relaxing one of the two atoms goes back to its own site. Further pairs were relaxed only with that potential, which puts Ge1–N4 (1.84 Å), Ge2–N3 (1.82 Å), Ge2–N3 (1.84 Å) and 8 more higher, though it can misrank them. The relaxation kept any symmetry that the pair has, which may be all that stops its atoms from going back."]}, "run_times": {"this_property": ["The learned potential PET-OMat, relaxations of a supercell with an antisite pair, 2 runs (84 atoms): 1.8 min (13 defect positions) and 2.2 min (6 defect positions) on 16 vCPUs (AMD EPYC).", "r²SCAN relaxation in a fixed cell, 11 runs (84 atoms, 2×2×2 k-mesh): from 42 s (7 steps) to 2.4 min (23 steps) on 16 vCPUs (AMD EPYC), summing to 13 min.", "r²SCAN single point, 21 runs (84 atoms): from 44 s (2×2×2 k-mesh, spin-polarised) to 82 s (3×3×3 k-mesh) on 16 vCPUs (AMD EPYC), summing to 20 min.", "r²SCAN single point, 2 runs (28 atoms): 10 s (24 k-points) and 45 s (81 k-points) on 4 vCPUs.", "Together these used 10 vCPU-hours.", "Its runs, timed or not, include those on the perfect crystal."]}}